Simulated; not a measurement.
{"formula": "Nb3Mo2Au", "space_group": "P4/mmm", "property": "electric field gradients and quadrupole couplings", "method": {"name": "r²SCAN", "program": "dft", "known_error": "These runs use's own PAW data, which differ from the ground state's."}, "notes": ["The gradients are for atoms at rest. Vzz is the tensor's principal value of largest size. A coupling is the size of eQVzz/h, for the isotope's tabulated quadrupole moment Q (Stone, IAEA, INDC(NDS)-0833, 2021). A site's number counts its element's sites in the structure's order.", "Spin–orbit coupling is left out, which can move the gradients at and beside Au. In our tests it moved some heavy elements' by next to nothing, and Bi's in Bi₂Se₃ by over half."], "caution": "Some of these results are doubtful; see the notes after them.", "structure": {"cell": {"a": 3.275, "c": 9.58}, "sites": [["Nb", "1a", 0, 0, 0], ["Nb", "2g", 0, 0, 0.3207], ["Mo", "2h", 0.5, 0.5, 0.1691], ["Au", "1d", 0.5, 0.5, 0.5]], "relaxed_in": "r²SCAN", "starting_structure": "a calculated one from the Alexandria database"}, "values": {"sites": {"Nb1": {"Vzz_1e21_V_per_m2": -1.99, "asymmetry": 0.0, "isotope": "93Nb", "quadrupole_coupling_size_MHz": 15.4, "highest_NQR_line_MHz": 2.56}, "Nb2": {"Vzz_1e21_V_per_m2": 4.78, "asymmetry": 0.0, "isotope": "93Nb", "quadrupole_coupling_size_MHz": 37.0, "highest_NQR_line_MHz": 6.16}, "Mo": {"Vzz_1e21_V_per_m2": 1.89, "asymmetry": 0.0, "isotope": "95Mo", "quadrupole_coupling_size_MHz": 1.01, "highest_NQR_line_MHz": 0.302}, "Au": {"Vzz_1e21_V_per_m2": -14.5, "asymmetry": 0.0, "Vzz_axis": "along c (towards a neighbouring Mo)", "isotope": "197Au", "quadrupole_coupling_size_MHz": 192, "highest_NQR_line_MHz": 95.9}}}, "ground_state": {"method": "r²SCAN", "program": "dft", "energy_above_hull_meV_per_atom": 66, "magnetic_order": "none"}, "notes_on_the_results": {"notes": ["By Löwdin's projections in the DFT code, Au's d orbitals hold 9.51 electrons, and dxy + dx²−y² − (dxz + dyz)/2 − dz² is +0.04, with z along the axis of Vzz. These counts move charge from anions to cations, so they compare only between sites with like neighbours, and to about 0.03 electron. A positive imbalance makes Vzz more positive, but uneven p orbitals, which aren't counted, often outweigh it.", "The gradient at Au is less sure than the known error says. Those of linear gold(I) were 11 to 38% too small, and those of square-planar gold(III) up to 1.9 mm/s off, most of all where the measured one is near zero.", "At Nb1, Nb2 and Mo, a coarser mesh of k-points may change the gradient by up to a quarter, or by 0.04 × 10²¹ V/m² where it is small."]}, "run_times": {"this_property": ["r²SCAN single point with electric field gradients (6 atoms, 3,888 k-points): 99 s on 4 vCPUs (Intel Xeon).", "r²SCAN single point with electric field gradients on a coarser k-mesh as a check (6 atoms, 1,800 k-points): 23 s on 4 vCPUs (Intel Xeon).", "r²SCAN single point (6 atoms, 864 k-points): 19 s on 4 vCPUs (AMD EPYC).", "Together these used 9.4 vCPU-minutes."]}}